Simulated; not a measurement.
{"formula": "BiInS2", "space_group": "C2/m", "property": "band gap", "method": {"name": "HSE06, without phonons or spin–orbit coupling, but for the values that name the coupling", "program": "dft", "known_error": "In our tests HSE06 closed several narrow gaps, of up to 0.3 eV, and an optical one of 0.75 eV. A zero can also be false where the real crystal has a lower symmetry."}, "notes": ["The calculation keeps the crystal's symmetry, so it could miss a gap that needs orbitals or charges to order, or atoms to pair."], "structure": {"cell": {"a": 16.724, "b": 3.985, "c": 6.391, "beta": 91.28}, "sites": [["Bi", "4i", 0.2466, 0, 0.6824], ["In", "2a", 0, 0, 0], ["In", "2d", 0, 0.5, 0.5], ["S", "4i", 0.0852, 0, 0.6634], ["S", "4i", 0.4156, 0, 0.8277]], "relaxed_in": "r²SCAN+rVV10", "starting_structure": "a calculated one from the Alexandria database"}, "values": {"band_gap_eV": 0.0, "band_gap_with_spin_orbit_eV": 0.0}, "ground_state": {"method": "r²SCAN+rVV10", "program": "dft", "energy_above_hull_meV_per_atom": 32, "band_gap_eV": 0.0, "band_gap_with_spin_orbit_eV": 0.0, "magnetic_order": "none"}, "notes_on_the_results": {"notes": ["The valence and conduction bands overlap, by at least 0.04 eV.", "When HSE06 is made self-consistent with spin–orbit coupling, any gap is still under 0.05 eV.", "The remaining notes are on the crystal's structure and ground state.", "Spin–orbit coupling takes the ground state's density of states at the Fermi level from 0.03 to 0.06 per eV per atom."]}, "run_times": {"this_property": ["HSE06 single point with band energies (8 atoms, 100 k-points, bands at 4 k-points): 2.2 min on 16 vCPUs (Intel Xeon).", "HSE06+SOC single point with band energies (8 atoms, 100 k-points, bands at 1 k-point): 10 min on 16 vCPUs (AMD EPYC).", "Together these used 3.4 vCPU-hours."]}}